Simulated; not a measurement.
{"material": "Cd(0001) on Al-ended Ti₂AlN(0001) (211 MAX structure)", "family": "metal films on conducting carbides and nitrides", "design": {"metal": "Cd(0001)", "substrate": "Ti2AlN(0001):Al"}, "interface": "Cd(0001) on Al-ended Ti₂AlN(0001) (211 MAX structure)", "metal_structure": "hcp", "model": "A clean film on a clean face, at 0 K. It is strained to a common cell with at least six of its atoms to a layer, and never to a smaller one or a multiple of that, even where the two lattices match, so it usually meets the face at many different sites. The work of adhesion is the work to part them, or twice the metal's surface energy if that is less. The contact angle follows from it by the Young–Dupré equation.", "method": "r²SCAN+rVV10 with PAW at 450 eV, in the DFT code. The learned potential PET-MAD searched for the face's reconstruction and the film's placing, and DFT relaxed the lowest that it found, with the ceramic's lower half held and the film's outer layers rigid. There is no dipole correction. Each material's crystal and surface energy, and an insulator's band edges, were calculated once beforehand, and aren't among this design's timed runs.", "check_against_measurements": {"summary": "The work of adhesion was compared with published wetting, mostly read at second hand (Samsonov 1980, Xiao 1996, Nicholas 1998, Frage 2002, and others). Nearly all is of liquid drops, whose works were divided by 0.78, the median ratio of the liquids' measured tensions to the calculated surface energies. Only six pairs on these crystals were scored, too few for a verdict. Changes between Ag, Cu, Co and Ni on TiN were 0.89 J/m² off, against 1.68 for predicting none. The one change of substrate was 2.7 J/m² off, against a single doubtful angle for Co on ZrN, so the least change is supported only for a change of metal. On TiN and TiC, Ag, Cu, Co and Sn came out 0.5 to 1.2 J/m² too high. Pairs that reacted in the laboratory or were disputed were left out, though some are allowed here, such as Co on TiC. The angle was not scored, and the height is unchecked. Those six are all on the rock salt structure. Two that were found later, Cu on Mo₂C and Ag on Ti₂SnC, were missed by 0.1 and 0.2 J/m². The second was calculated to wet fully, so its value is just twice silver's surface energy. The other structures are unchecked, as are films of Sb, Bi and compounds.", "properties": {"work of adhesion": {"bar": "missed, with an error in a change of 1.30 J/m² where at most 0.45 was allowed, on 4 independent changes where 8 were needed", "least_change_taken_as_resolved": "1.5 J/m²"}}}, "warnings": ["This face's ending names its highest atoms, or an ionic crystal's highest cation, which needn't make up its whole outer plane."], "work_of_adhesion_J_per_m2": 0.92, "work_to_part_J_per_m2": 1.3, "work_to_part_before_sides_relax_J_per_m2": 1.34, "work_to_part_by_PET_MAD_J_per_m2": 0.98, "given_back_as_sides_relax_J_per_m2": {"film": 0.02, "ceramic": 0.01}, "contact_angle_degrees": 0, "metal_surface_energy_J_per_m2": 0.46, "ceramic_surface_energy_mean_of_both_faces_J_per_m2": 2.55, "first_layer_above_highest_ceramic_atom_angstrom": 2.58, "first_layer_to_nearest_ceramic_atom": {"Cd–Al": {"least_angstrom": 2.82, "mean_angstrom": 2.85, "film_atoms": 7, "film_atoms_near_the_least": 7, "near_means_within_angstrom": 0.35}, "Cd–Ti": {"least_angstrom": 4.55, "mean_angstrom": 4.91, "film_atoms": 7, "film_atoms_near_the_least": 2, "near_means_within_angstrom": 0.35}, "Cd–N": {"least_angstrom": 5.95, "mean_angstrom": 6.08, "film_atoms": 7, "film_atoms_near_the_least": 7, "near_means_within_angstrom": 0.35}}, "in_the_top_angstrom_of_a_cell_of_the_bare_face": "1 Al", "area_angstrom2": 53.5, "film_principal_strains": [0.0007, 0.0007], "angle_as_laid_between_film_shortest_in_plane_bond_and_face_shortest_repeat_degrees": 21.8, "k_mesh": [4, 4, 1], "crystals": ["Ti₂AlN is indexed in P63/mmc, with a = 2.971 Å, c = 13.601 Å, as DFT relaxed it. It started from the Materials Project's entry mp-4978, which PET-MAD relaxed first."], "structure_relaxed_by_PET_MAD": {"cell_angstrom": [[-1.485, 7.719, 0.0], [-5.942, -5.146, 0.0], [0.0, 0.0, 33.236]], "elements": ["Al", "Al", "Al", "Al", "Al", "Al", "Al", "Ti", "Ti", "Ti", "Ti", "Ti", "Ti", "Ti", "N", "N", "N", "N", "N", "N", "N", "Ti", "Ti", "Ti", "Ti", "Ti", "Ti", "Ti", "Al", "Al", "Al", "Al", "Al", "Al", "Al", "Ti", "Ti", "Ti", "Ti", "Ti", "Ti", "Ti", "N", "N", "N", "N", "N", "N", "N", "Ti", "Ti", "Ti", "Ti", "Ti", "Ti", "Ti", "Cd", "Cd", "Cd", "Cd", "Cd", "Cd", "Cd", "Cd", "Cd", "Cd", "Cd", "Cd", "Cd", "Cd", "Cd", "Cd", "Cd", "Cd", "Cd", "Cd", "Cd", "Cd", "Cd", "Cd", "Cd", "Cd", "Cd", "Cd"], "positions_angstrom": [[-5.936, -1.748, 16.8], [-4.472, 0.888, 16.803], [-2.964, 3.439, 16.814], [-5.934, 3.422, 16.796], [-2.932, -1.711, 16.796], [-1.469, 0.87, 16.795], [-1.504, 6.002, 16.796], [-4.455, -0.855, 14.621], [-2.972, 1.72, 14.62], [-1.485, 4.287, 14.619], [-4.453, 4.29, 14.617], [-1.486, -0.852, 14.612], [-5.936, -3.43, 14.612], [-5.945, 1.713, 14.615], [-5.942, -0.001, 13.436], [-4.458, 2.573, 13.436], [-2.97, 5.147, 13.435], [-4.455, -2.571, 13.435], [-2.972, 0.003, 13.436], [-1.485, 2.573, 13.436], [-5.942, -5.145, 13.433], [-5.942, -1.716, 12.267], [-4.457, 0.856, 12.267], [-2.971, 3.429, 12.268], [-5.941, 3.429, 12.266], [-2.972, -1.716, 12.266], [-1.487, 0.857, 12.266], [-1.486, 6.001, 12.266], [-4.456, -0.858, 10.035], [-2.971, 1.715, 10.035], [-1.485, 4.288, 10.035], [-4.456, 4.288, 10.035], [-1.485, -0.858, 10.035], [-5.942, -3.431, 10.035], [-5.942, 1.715, 10.035], [-5.944, -1.714, 7.791], [-4.458, 0.859, 7.791], [-2.973, 3.432, 7.791], [-5.944, 3.432, 7.791], [-2.973, -1.714, 7.791], [-1.487, 0.859, 7.791], [-1.487, 6.005, 7.791], [-5.944, 0.002, 6.629], [-4.459, 2.575, 6.629], [-2.973, 5.148, 6.629], [-4.459, -2.571, 6.629], [-2.973, 0.002, 6.629], [-1.488, 2.575, 6.629], [-0.002, 0.002, 6.629], [-4.458, -0.856, 5.5], [-2.973, 1.717, 5.5], [-1.487, 4.29, 5.5], [-4.458, 4.29, 5.5], [-1.487, -0.856, 5.5], [-5.944, -3.429, 5.5], [-5.944, 1.717, 5.5], [-9.028, 2.837, 19.533], [-11.8, 1.762, 19.199], [-8.628, 5.819, 19.363], [-11.348, 4.711, 19.328], [-14.077, 3.647, 19.469], [-10.927, 7.65, 19.329], [-12.245, -1.141, 19.515], [-7.963, 4.241, 22.205], [-10.728, 3.123, 22.135], [-13.468, 2.025, 22.117], [-10.295, 6.07, 22.077], [-13.04, 4.963, 22.174], [-9.873, 8.999, 22.185], [-11.143, 0.197, 22.12], [-9.016, 2.887, 24.951], [-11.775, 1.784, 24.951], [-8.592, 5.828, 24.951], [-11.35, 4.725, 24.951], [-14.109, 3.622, 24.951], [-10.926, 7.665, 24.951], [-12.199, -1.156, 24.951], [-7.955, 4.235, 27.736], [-10.714, 3.132, 27.736], [-13.473, 2.029, 27.736], [-10.29, 6.073, 27.736], [-13.048, 4.97, 27.736], [-9.865, 9.013, 27.736], [-11.138, 0.192, 27.736]]}, "structure_relaxed_by_DFT": {"cell_angstrom": [[-1.485, 7.719, 0.0], [-5.942, -5.146, 0.0], [0.0, 0.0, 33.236]], "elements": ["Al", "Al", "Al", "Al", "Al", "Al", "Al", "Ti", "Ti", "Ti", "Ti", "Ti", "Ti", "Ti", "N", "N", "N", "N", "N", "N", "N", "Ti", "Ti", "Ti", "Ti", "Ti", "Ti", "Ti", "Al", "Al", "Al", "Al", "Al", "Al", "Al", "Ti", "Ti", "Ti", "Ti", "Ti", "Ti", "Ti", "N", "N", "N", "N", "N", "N", "N", "Ti", "Ti", "Ti", "Ti", "Ti", "Ti", "Ti", "Cd", "Cd", "Cd", "Cd", "Cd", "Cd", "Cd", "Cd", "Cd", "Cd", "Cd", "Cd", "Cd", "Cd", "Cd", "Cd", "Cd", "Cd", "Cd", "Cd", "Cd", "Cd", "Cd", "Cd", "Cd", "Cd", "Cd", "Cd"], "positions_angstrom": [[-5.957, -1.763, 16.808], [-4.484, 0.91, 16.809], [-2.966, 3.439, 16.835], [-5.941, 3.416, 16.807], [-2.917, -1.725, 16.8], [-1.469, 0.868, 16.805], [-1.521, 6.006, 16.807], [-4.456, -0.859, 14.623], [-2.97, 1.714, 14.616], [-1.485, 4.286, 14.616], [-4.457, 4.285, 14.613], [-1.483, -0.855, 14.607], [-5.94, -3.436, 14.609], [-5.949, 1.714, 14.612], [-5.942, -0.001, 13.44], [-4.458, 2.572, 13.437], [-2.971, 5.146, 13.436], [-4.456, -2.572, 13.439], [-2.972, 0.001, 13.439], [-1.485, 2.573, 13.436], [-5.942, -5.145, 13.428], [-5.941, -1.713, 12.271], [-4.457, 0.858, 12.272], [-2.971, 3.432, 12.269], [-5.94, 3.434, 12.268], [-2.972, -1.712, 12.27], [-1.489, 0.86, 12.268], [-1.484, 6.002, 12.269], [-4.456, -0.858, 10.035], [-2.971, 1.715, 10.035], [-1.485, 4.288, 10.035], [-4.456, 4.288, 10.035], [-1.485, -0.858, 10.035], [-5.942, -3.431, 10.035], [-5.942, 1.715, 10.035], [-5.944, -1.714, 7.791], [-4.458, 0.859, 7.791], [-2.973, 3.432, 7.791], [-5.944, 3.432, 7.791], [-2.973, -1.714, 7.791], [-1.487, 0.859, 7.791], [-1.487, 6.005, 7.791], [-5.944, 0.002, 6.629], [-4.459, 2.575, 6.629], [-2.973, 5.148, 6.629], [-4.459, -2.571, 6.629], [-2.973, 0.002, 6.629], [-1.488, 2.575, 6.629], [-0.002, 0.002, 6.629], [-4.458, -0.856, 5.5], [-2.973, 1.717, 5.5], [-1.487, 4.29, 5.5], [-4.458, 4.29, 5.5], [-1.487, -0.856, 5.5], [-5.944, -3.429, 5.5], [-5.944, 1.717, 5.5], [-9.019, 2.859, 19.561], [-11.788, 1.76, 19.171], [-8.611, 5.808, 19.394], [-11.358, 4.72, 19.355], [-14.083, 3.642, 19.502], [-10.907, 7.668, 19.36], [-12.228, -1.15, 19.55], [-7.963, 4.244, 22.207], [-10.733, 3.129, 22.119], [-13.468, 2.023, 22.101], [-10.297, 6.076, 22.072], [-13.051, 4.965, 22.19], [-9.877, 9.009, 22.189], [-11.141, 0.201, 22.103], [-9.019, 2.884, 24.876], [-11.777, 1.782, 24.876], [-8.594, 5.825, 24.876], [-11.353, 4.722, 24.876], [-14.112, 3.62, 24.876], [-10.928, 7.663, 24.876], [-12.202, -1.159, 24.876], [-7.958, 4.232, 27.661], [-10.716, 3.129, 27.661], [-13.475, 2.027, 27.661], [-10.292, 6.07, 27.661], [-13.051, 4.967, 27.661], [-9.868, 9.01, 27.661], [-11.141, 0.189, 27.661]]}, "work_of_adhesion_is_capped": "The calculated work to part is larger than the metal's own work of cohesion, so the work of adhesion is the latter. The work to part is the interface's, and a margin of under about 0.1 J/m² doesn't settle which would break first.", "run_times": ["search of a film's placings with PET-MAD (84 atoms): 24 s on 16 vCPUs (Intel Xeon).", "r²SCAN+rVV10 relaxation of a slab, 5 runs (28 to 84 atoms): 48 to 224 s each on 16 vCPUs (Intel Xeon)."]}